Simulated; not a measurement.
{"formula": "Pu2H3Cl", "space_group": "P-3m1", "property": "optical response and colour of a metal", "method": {"name": "r²SCAN", "program": "dft", "known_error": "In our tests on 21 metals, its reflectance near 633 nm missed the measured one by 4 percentage points in the median, but by 19 to 28 in copper, TiN and AuAl₂, and in an earlier test by 38 in VN."}, "notes": ["The spectrum is that of independent particles, without local fields or spin–orbit coupling. The free electrons' damping isn't calculated, but taken as 0.1 eV. The transitions between bands are smeared by 0.1 eV, and their lifetimes, which would smooth peaks and dips, are left out.", "A reflectance is a flat surface's at normal incidence, and the colour is that of its mirror reflection in daylight. They and ε are means over polarisations. The film is free-standing and has that mean ε, and the sunlight is AM1.5G. The sphere is far smaller than the wavelength, and a value for a range is a mean over photon energy. The dip is the lowest clear local minimum from 390 to 750 nm, and its place is only rough.", "These are the figures of the magnetic order that is given, and can change much with that order. The plasma energy and colour can be far off if the moments are false. Correlation, which makes the electrons of a narrow f band heavier, is left out, so the real plasma energies are probably lower. r²SCAN misplaces the f levels of Pu, so the transitions from or to them are unreliable.", "The lowest plasmon is taken as the first energy at which ε₁ rises through zero with an ε₂ under 2, or under 5 if that zero is sharp. The strongest peak of energy loss can lie far higher. Over 8 eV ε₁ often grazes zero, so the plasmon can be many eV wide, and another zero could have counted. Its energy hasn't been tested against measurement.", "The remaining notes are on the crystal's structure and ground state.", "A partly filled 5f shell has several states in r²SCAN, and a calculation can end in one that is up to 0.1 eV per atom above the lowest, with another gap and another ranking of the magnetic orders. In our tests, r²SCAN's volumes for metals with moments on plutonium ran from 6% too small to 10% too large.", "The ground state's moments on plutonium are the spins alone, without the orbital moments that spin–orbit coupling brings. The real moments on plutonium, and their order, may be quite different, and in many such metals they vanish.", "DFT can miss strong correlation in the 5f bands of plutonium, so the real states at the Fermi level may be quite different.", "r²SCAN can give a metal moments that are too large, or that the real one lacks, and can choose the wrong order."], "structure": {"cell": {"a": 3.914, "c": 6.68}, "sites": [["Pu", "2d", "1/3", "2/3", 0.199], ["H", "1a", 0, 0, 0], ["H", "2d", "1/3", "2/3", 0.8481], ["Cl", "1b", 0, 0, 0.5]], "relaxed_in": "r²SCAN", "starting_structure": "a calculated one from the Alexandria database"}, "values": {"unscreened_plasma_energy_of_free_electrons_eV": 0.55, "least_unscreened_plasma_energy_over_polarisations_eV": 0.05, "polarisation_of_plasmon_and_onset": "across c", "lowest_plasmon_eV": 13.74, "interband_onset_eV": null, "reflectance_percent": {"450 nm": 22, "550 nm": 31, "633 nm": 33, "650 nm": 32}, "permittivity_at_633_nm": {"ε1": 5.9, "ε2": 8.2}, "dip_in_reflectance": {"wavelength_nm": 390, "reflectance_percent": 15}, "interband_ε2": {"0.5 eV": 2.6, "0.75 eV": 5.6, "1 eV": 8.2, "1.25 eV": 10, "1.5 eV": 8.9, "2 eV": 8.4, "3 eV": 3.3, "5 eV": 3.2}, "colour_CIELAB": {"L*": 62, "a*": -2, "b*": 14, "C*": 14}, "sunlight_absorbed_by_an_opaque_piece_percent": 69, "daylight_through_a_10_nm_film_percent": 50, "width_of_hyperbolic_range_eV": 0.0, "absorption_of_a_small_sphere_in_water_um2_per_um3": {"400 to 700 nm": 19, "700 to 1350 nm": 6.1}, "mean_interband_ε2_from_800_to_2500_nm": 7.6}, "ground_state": {"method": "r²SCAN", "program": "dft", "energy_above_hull_meV_per_atom": 58, "magnetic_order": "antiferromagnetic"}, "notes_on_the_results": {"notes": ["The free electrons' plasma energy is 0.55 eV (0.7 across c and 0.1 along c). The plasmon is given for light polarised across c, where the crystal conducts best. With the transitions between bands, the lowest plasmon lies at 13.74 eV, where that polarisation's ε₁ rises through zero and ε₂, with the free electrons' part, is 1.2.", "Up to 8 eV, the mean ε₂ of the transitions between bands has local peaks of 11 at 1.3 eV and 8.4 at 2.0 eV. For light polarised across c, the ε₂ of the transitions between bands is already over 1 at 0.3 eV, the lowest energy that is looked at, so no onset is given. A clear window, in which it stays under 1 just above the plasmon, is looked for only where the plasmon lies under 5 eV.", "Between 0.5 and 5 eV, a small sphere of it in water absorbs with its most prominent peak at 2.72 eV, where its cross-section for each volume is 25 μm² per μm³ and ε is 2.2 + 6.0i. The sphere's plasmon needs ε₁ near −3.5 and a small ε₂."]}, "run_times": {"this_property": ["r²SCAN single point with independent-particle optics (12 atoms, 676 k-points, 103 empty bands, k·p interpolation between the k-points, spin-polarised): 2.2 h on 16 vCPUs (Intel Xeon)."]}}